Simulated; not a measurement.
{"material": "I4/mmm In(101) on P6₃/mmc Ti₂AlC(0001)", "family": "joints between two conductors", "design": {"substrate": "Ti2AlC", "film": "In", "fit": 1}, "method": "One abrupt interface between two stoichiometric slabs in vacuum, at 0 K, with the film strained to the substrate. Indices are on the axes of each space group's standard setting. Each crystal was relaxed beforehand in r²SCAN+rVV10 in VASP. The learned potential PET-MAD ranked its faces and endings, and with D3 chose the arrangement, and but for magnetic metals and some other magnets set the film's thinning and inner displacements and each slab's far face, which DFT holds as they are. r²SCAN+rVV10 in our DFT code (PAW, 480 eV, dipole correction) relaxed up to 6 Å on each side of the interface, and the same atoms of each slab alone, for up to three pairs of endings. The values are those of the pair with the highest work of separation less the cost of its two cuts, which is the potential's less what the bare slabs gain in DFT.", "check_against_measurements": {"summary": "The works were compared with published values for 30 pairs. The 6 pairs of solid elements, whose values rest on estimated surface energies, were 0.27 J/m² off (root mean square), but the 24 of a metal on a carbide, nitride or boride, mostly measured as liquid drops and then raised by 28% (the median by which the solid metals' calculated surface energies exceed their liquids' measured surface tensions), were 1.3 J/m² too high on average, and their differences hardly beat predicting none (1.15 against 1.26 J/m²). The work functions of 41 faces, nearly all of elements, were 0.31 eV off, and 0.11 eV too low on average. Works between other compounds, and the distance, are unchecked. About a fifth of the library was added after this comparison: most of its magnets, ordered alloys and semimetals, every crystal of over 24 atoms, and those with Pr, Nd or a noble gas.", "properties": {"work of separation": {"bar": "missed, with an error in a change of 1.18 J/m², against a bar of 0.45 and 1.44 for predicting no change", "least_change_taken_as_resolved": "1.45 J/m²"}, "contact potential": {"bar": "missed, with an error in a change of 0.41 eV, against a bar of 0.30 and 0.82 for predicting no change", "least_change_taken_as_resolved": "0.45 eV"}}}, "warnings": ["Nothing tests how far the two crystals would react in time, or whether this interface could be grown. Other faces, endings or oxygen contents can give very different values."], "caution": "Some of these results are doubtful; see the notes after them.", "substrate": {"formula": "Ti2AlC", "space_group": "P6_3/mmc", "face": "(0001)", "cells_in_the_ending": 1, "outer_planes_before_relaxing": "Ti, C at 1.1 Å, Ti at 2.3 Å", "on_the_relaxed_bare_face": "each element's outermost atom lies at a depth of 0.0 Å for Ti, 1.1 Å for C and 4.6 Å for Al", "bare_work_function_eV": 4.82}, "film": {"formula": "In", "space_group": "I4/mmm", "face": "(101)", "cells_in_the_ending": 1, "outer_planes_before_relaxing": "In, In at 2.7 Å", "note": "The lattice lengths are the unstrained crystal's, and the bare levels the strained film's.", "bare_work_function_eV": 4.0}, "fit": "7 cells of In(101) on 9 of Ti₂AlC(0001), with [3-1-3] along [11-20], in 72.6 Å² and 107 atoms; the film is strained by +4.7% and +4.0% in the plane and −7.4% along its normal", "values": {"work_of_separation_J_per_m2": 3.01, "shortest_distance_across_A": 2.87, "contact_potential_eV": -0.82}, "standard_errors": {}, "definitions": {"work_of_separation_J_per_m2": "The energy to part the interface into two relaxed slabs, with the film still strained.", "shortest_distance_across_A": "The shortest distance between an atom of the substrate and one of the film.", "contact_potential_eV": "The film's work function less the substrate's, on the bare faces that join."}, "search": ["the learned potential PET-MAD, with D3's dispersion, relaxed 32 placings of 2 pairs of endings, and has a work of separation of 3.24 J/m² for this one", "Ti₂AlC ends, before relaxing and in one cell of its face, in Ti, C at 1.1 Å, Ti at 2.3 Å"], "other_endings": [], "bonding": "shortest distance across 2.87 Å (In–Ti, the film's atom first); contacts within 1.17 times their covalent radii and 0.7 Å of both atoms' shortest: In–Ti 28.9 per nm² at 2.87–3.10 Å", "structure": {"cell_A": [[9.156, 0.0, 0.0], [-4.578, 7.929, 0.0], [0.0, 0.0, 38.4]], "symbols": "Al Ti C Ti Al Ti C Ti Al Ti C Ti Al Ti C Ti Al Ti C Ti Al Ti C Ti Al Ti C Ti Al Ti C Ti Al Ti C Ti Al Ti C Ti Al Ti C Ti Al Ti C Ti Al Ti C Ti Al Ti C Ti Al Ti C Ti Al Ti C Ti Al Ti C Ti Al Ti C Ti In In In In In In In In In In In In In In In In In In In In In In In In In In In In In In In In In In In", "substrate_atoms": 72, "positions_from_the_learned_potential_A": [[0.01, 1.76, 7.31], [1.53, 0.88, 9.54], [-4.58, 7.93, 10.7], [0.0, 1.76, 11.85], [1.53, 0.88, 14.1], [0.0, 1.76, 16.36], [-4.58, 7.92, 17.53], [1.53, 0.89, 18.63], [-1.52, 4.4, 7.31], [0.0, 3.52, 9.54], [-1.52, 2.64, 10.7], [-1.52, 4.4, 11.85], [0.0, 3.52, 14.1], [-1.52, 4.4, 16.35], [7.63, 2.63, 17.5], [-0.0, 3.52, 18.65], [-3.05, 7.05, 7.31], [-1.52, 6.17, 9.54], [-3.05, 5.29, 10.7], [-3.05, 7.05, 11.85], [-1.53, 6.17, 14.1], [-3.05, 7.05, 16.36], [-3.05, 5.28, 17.5], [-1.53, 6.17, 18.65], [3.06, 1.76, 7.31], [4.58, 0.88, 9.54], [-1.52, 7.93, 10.7], [3.05, 1.76, 11.85], [4.58, 0.88, 14.1], [3.04, 1.75, 16.34], [-1.53, 7.93, 17.5], [4.58, 0.9, 18.6], [1.53, 4.4, 7.31], [3.05, 3.52, 9.54], [1.53, 2.64, 10.7], [1.53, 4.4, 11.85], [3.05, 3.52, 14.1], [1.52, 4.41, 16.36], [1.53, 2.64, 17.5], [3.07, 3.51, 18.6], [0.01, 7.05, 7.31], [1.53, 6.17, 9.54], [0.0, 5.29, 10.7], [0.0, 7.05, 11.85], [1.53, 6.17, 14.1], [-0.0, 7.04, 16.35], [0.0, 5.28, 17.52], [1.53, 6.16, 18.65], [6.11, 1.76, 7.31], [7.63, 0.88, 9.54], [1.53, 7.93, 10.7], [6.1, 1.76, 11.85], [7.63, 0.88, 14.1], [6.11, 1.75, 16.34], [1.52, 7.92, 17.5], [7.62, 0.87, 18.63], [4.58, 4.4, 7.31], [6.11, 3.52, 9.54], [4.58, 2.64, 10.7], [4.58, 4.4, 11.85], [6.1, 3.52, 14.1], [4.58, 4.41, 16.34], [4.58, 2.64, 17.44], [6.09, 3.51, 18.6], [3.06, 7.05, 7.31], [4.58, 6.17, 9.54], [3.05, 5.29, 10.7], [3.05, 7.05, 11.85], [4.58, 6.17, 14.1], [3.05, 7.04, 16.36], [3.06, 5.28, 17.5], [4.59, 6.16, 18.63], [3.87, 0.71, 31.09], [4.54, 2.6, 28.5], [2.59, 2.23, 26.03], [3.85, 0.71, 23.5], [0.09, 7.26, 21.01], [0.6, 1.84, 31.09], [1.27, 3.73, 28.5], [-0.68, 3.36, 26.03], [0.78, 1.76, 23.67], [-2.97, 7.16, 21.0], [6.49, 2.98, 31.09], [-2.0, 4.86, 28.5], [5.21, 4.49, 26.03], [6.55, 2.92, 23.49], [-0.14, 1.77, 21.0], [3.22, 4.11, 31.09], [3.89, 6.0, 28.5], [1.94, 5.62, 26.03], [3.27, 4.12, 23.5], [4.58, 2.64, 21.03], [-0.05, 5.24, 31.09], [0.62, 7.13, 28.5], [-1.33, 6.76, 26.03], [-0.02, 5.24, 23.51], [1.66, 4.22, 21.01], [-3.32, 6.37, 31.09], [1.92, 0.33, 28.5], [4.55, 7.89, 26.03], [-3.43, 6.24, 23.65], [-1.77, 4.37, 21.02], [2.56, 7.51, 31.09], [7.81, 1.46, 28.5], [5.86, 1.09, 26.03], [2.54, 7.64, 23.67], [3.12, 6.91, 20.99]], "relaxed_positions_A": [[0.01, 1.76, 7.31], [1.53, 0.88, 9.54], [-4.58, 7.93, 10.7], [0.0, 1.76, 11.85], [1.53, 0.88, 14.1], [0.0, 1.76, 16.38], [-4.58, 7.93, 17.55], [1.53, 0.9, 18.64], [-1.52, 4.4, 7.31], [0.0, 3.52, 9.54], [-1.52, 2.64, 10.7], [-1.52, 4.4, 11.85], [0.0, 3.52, 14.1], [-1.51, 4.4, 16.37], [7.63, 2.64, 17.53], [-0.0, 3.52, 18.66], [-3.05, 7.05, 7.31], [-1.52, 6.17, 9.54], [-3.05, 5.29, 10.7], [-3.05, 7.05, 11.85], [-1.53, 6.17, 14.1], [-3.05, 7.05, 16.38], [-3.04, 5.28, 17.53], [-1.52, 6.17, 18.66], [3.06, 1.76, 7.31], [4.58, 0.88, 9.54], [-1.52, 7.93, 10.7], [3.05, 1.76, 11.85], [4.58, 0.88, 14.1], [3.05, 1.76, 16.35], [-1.53, 7.93, 17.53], [4.58, 0.89, 18.61], [1.53, 4.4, 7.31], [3.05, 3.52, 9.54], [1.53, 2.64, 10.7], [1.53, 4.4, 11.85], [3.05, 3.52, 14.1], [1.53, 4.41, 16.37], [1.53, 2.65, 17.52], [3.08, 3.51, 18.61], [0.01, 7.05, 7.31], [1.53, 6.17, 9.54], [0.0, 5.29, 10.7], [0.0, 7.05, 11.85], [1.53, 6.17, 14.1], [0.0, 7.04, 16.37], [0.0, 5.28, 17.54], [1.53, 6.16, 18.66], [6.11, 1.76, 7.31], [7.63, 0.88, 9.54], [1.53, 7.93, 10.7], [6.1, 1.76, 11.85], [7.63, 0.88, 14.1], [6.11, 1.75, 16.35], [1.52, 7.92, 17.53], [7.61, 0.87, 18.65], [4.58, 4.4, 7.31], [6.11, 3.52, 9.54], [4.58, 2.64, 10.7], [4.58, 4.4, 11.85], [6.1, 3.52, 14.1], [4.58, 4.42, 16.35], [4.58, 2.64, 17.47], [6.09, 3.51, 18.62], [3.06, 7.05, 7.31], [4.58, 6.17, 9.54], [3.05, 5.29, 10.7], [3.05, 7.05, 11.85], [4.58, 6.17, 14.1], [3.06, 7.05, 16.38], [3.06, 5.28, 17.53], [4.59, 6.16, 18.65], [3.8, 0.81, 31.07], [4.47, 2.69, 28.47], [2.52, 2.32, 26.0], [3.9, 0.73, 23.49], [0.11, 7.23, 21.03], [0.53, 1.94, 31.07], [1.2, 3.83, 28.47], [-0.75, 3.46, 26.0], [0.8, 1.68, 23.63], [-2.95, 7.22, 21.03], [6.41, 3.07, 31.07], [-2.07, 4.96, 28.47], [5.13, 4.59, 26.0], [6.6, 2.88, 23.46], [-0.2, 1.8, 21.01], [3.14, 4.21, 31.07], [3.81, 6.09, 28.47], [1.86, 5.72, 26.0], [3.34, 4.12, 23.47], [4.57, 2.58, 21.01], [-0.13, 5.34, 31.07], [0.54, 7.23, 28.47], [-1.41, 6.85, 26.0], [0.01, 5.21, 23.54], [1.64, 4.23, 21.04], [-3.4, 6.47, 31.07], [1.85, 0.43, 28.47], [4.48, 7.99, 26.0], [-3.35, 6.18, 23.63], [-1.76, 4.42, 21.05], [2.49, 7.6, 31.07], [7.74, 1.56, 28.47], [5.79, 1.19, 26.0], [2.5, 7.68, 23.67], [3.12, 6.92, 21.03]], "largest_force_eV_per_A": 0.023}, "notes_on_the_results": {"warnings": ["The calculated cell of In differs in shape from its measured one by over 5%, so the fit and the strains may not be the real crystal's."]}, "run_times": ["structure search with the learned potential PET-MAD and D3 (107 atoms): 106 s on 16 vCPUs (AMD EPYC).", "r²SCAN+rVV10 relaxation of a slab in our DFT code, 3 runs (35 to 107 atoms): 48 to 126 s each on 16 vCPUs (AMD EPYC, Intel Xeon).", "r²SCAN+rVV10 single point of a slab in our DFT code, 3 runs (35 to 107 atoms): 13 to 175 s each on 16 vCPUs (AMD EPYC, Intel Xeon)."]}